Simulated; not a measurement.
{"formula": "MgZn2P2", "space_group": "P-3m1", "property": "band gap under pressure", "method": {"name": "r²SCAN, from cells of slightly less and more volume with the shape and atoms relaxed, at 0 K", "program": "dft", "known_error": "In our tests of r²SCAN on nine mostly stiff crystals without moments, the gap's dE/d ln V was on average 1.0 eV from the measured one and its dE/dP 7 meV per GPa, though a soft crystal's error per GPa can be many times that."}, "values": {"gap_slope_with_pressure_meV_per_GPa": 14.1, "gap_slope_with_log_volume_eV": -1.12, "least_direct_gap_slope_with_log_volume_eV": -2.45, "hydrostatic_bulk_modulus_GPa": 79.5}, "structure": {"cell": {"a": 3.922, "c": 6.484}, "sites": [["Mg", "1a", 0, 0, 0], ["Zn", "2d", "1/3", "2/3", 0.3675], ["P", "2d", "1/3", "2/3", 0.7562]], "relaxed_in": "r²SCAN", "starting_structure": "a calculated one, made by putting other elements into a structure from the Materials Project or the Crystallography Open Database and relaxing it with the learned potential PET-OMat"}, "ground_state": {"method": "r²SCAN", "program": "dft", "energy_above_hull_meV_per_atom": 0, "band_gap_eV": 0.93, "magnetic_order": "none"}, "notes_on_the_results": {"notes": ["With 2% less and more volume (steps of 0.02 in ln V), and the shape and atoms relaxed, the pressure changes by +1.66 and −1.52 GPa, which is a bulk modulus of 79.5 GPa. Each 1% of volume changes a by 0.30% and c by 0.40%.", "The r²SCAN gap changes by +22 meV when squeezed and by −23 meV when stretched, so dE/d ln V is −1.12 eV and dE/dP is 14.1 meV per GPa.", "The least direct gap changes by +49 meV when squeezed and by −49 meV when stretched, so its dE/d ln V is −2.45 eV and its dE/dP is 30.8 meV per GPa.", "The remaining notes are on the crystal's structure and ground state.", "At its size, the gap in r²SCAN is typically 20 to 40% too narrow, by our tests, and can be under half the real one."]}, "run_times": {"this_property": ["r²SCAN relaxation in a fixed cell, 5 runs (5 atoms, 450 k-points): from 7 s (1 step) to 13 s (3 steps) on 4 vCPUs (AMD EPYC), summing to 49 s.", "r²SCAN single point with band energies, 3 runs (5 atoms, 144 k-points): from 11 s (bands at 40 k-points) to 12 s (bands at 53 k-points) on 4 vCPUs (AMD EPYC), summing to 35 s.", "Together these used 5.6 vCPU-minutes."]}}